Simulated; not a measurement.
{"formula": "Na2SrV4O12", "space_group": "P4/nbm", "property": "spin–orbit splittings at the band edges", "method": {"name": "r²SCAN with spin–orbit coupling", "program": "dft", "known_error": "In our tests on 11 semiconductors with no atom heavier than tellurium, r²SCAN's split-off energies were typically 5% under the measured ones (in Carrier and Wei, arXiv:cond-mat/0403409), while its gaps are usually too narrow, and its spin splittings have had only one test against measurement (Sakano et al., arXiv:1205.3005)."}, "notes": ["The bands, and so the gap, were made self-consistent with spin–orbit coupling, with no atom moved.", "The crystal has an inversion, which with time reversal keeps every level twofold, so no band's spins are split.", "The remaining notes are on the crystal's structure and ground state.", "In a chromate or an alkali metal's vanadate, the gap in r²SCAN can be too wide, as four were by 15 to 23% in our tests."], "values": {"r²SCAN_gap_without_the_coupling_eV": 3.39, "r²SCAN_gap_with_the_coupling_eV": 3.39, "valence_top_at": "Γ", "conduction_bottom_at": "Γ", "valence_spin_splitting_meV": 0, "valence_spin_splitting_coefficient_α_eV_Å": 0, "conduction_spin_splitting_meV": 0, "conduction_spin_splitting_coefficient_α_eV_Å": 0}, "structure": {"origin_choice": 2, "cell": {"a": 10.561, "c": 4.97}, "sites": [["Na", "4e", 0, 0, 0], ["Sr", "2a", 0.25, 0.25, 0], ["V", "8l", 0.5332, 0.25, 0.5], ["O", "8m", 0.1326, 0.8674, 0.3451], ["O", "16n", 0.0529, 0.1818, 0.2651]], "relaxed_in": "r²SCAN", "starting_structure": "a measured one from the Crystallography Open Database"}, "ground_state": {"method": "r²SCAN", "program": "dft", "energy_above_hull_meV_per_atom": 0, "magnetic_order": "none"}, "notes_on_the_results": {"notes": ["Without the coupling, neither edge is a threefold level that lies clear of the other bands, so no split-off energy is given."]}, "run_times": {"this_property": ["r²SCAN+SOC single point with band energies (38 atoms, 24 k-points, with a search for the band edges over many further k-points): 33 s on 16 vCPUs (AMD EPYC)."]}}